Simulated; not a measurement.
{"material": "amorphous SiO₂/largely crystalline HfO₂ with an oxide layer of 75% Sr and 25% Sn", "family": "dipole layers between amorphous silica and largely crystalline hafnia", "design": {"dopant": "Sr", "codopant": "Sn", "share": 25}, "added_cations_1e14_per_cm2": {"Sn": 1.81, "Sr": 5.44}, "method": "Learned potentials made this structure. NEP89 quenched the two films, and PET-MAD relaxed them, and then, with every mass set to 25 u, melted the middle of the stack at 5000 K, held it at 3200 K for 4.5 ps, cooled it to 1400 K in 9 ps and then to 100 K, and relaxed it. r²SCAN at 500 eV (PAW, Γ point, dipole correction) then relaxed it for up to 12 steps, towards 0.12 eV/Å. Atoms tagged 0 stayed where the potentials put them, and those tagged 2 moved as one body. The undoped stacks' and crystalline oxides' values were calculated beforehand in the DFT code, with the same PAW files. A threshold shift is the vacuum step of a blank, which is the same stack with a layer of HfO₂, less this stack's.", "check_against_measurements": "This method missed its check: for six elements, differences between mean shifts were 0.32 V off, where 0.25 was allowed and predicting no change gives 0.44. That supports a large change's direction, and not its size. The other quantities are unchecked. No measured shift was compared for Sn. Measured with Sr alone, in other stacks: the most negative of five caps of unknown dose (Kirsch et al., Applied Physics Letters, 2008), whose shifts were 0.25 to 0.6 V in size (Sivasubramani et al., VLSI Symposium 2007).", "limits": "There is no silicon channel, gate metal or fixed charge, and the layer was put at the interface by hand. The potentials have no explicit long-range electrostatics. PET-MAD's energies favour large dipoles more than r²SCAN's do, so it probably exaggerates differences between layers. The slab's free faces can set its gap. The melt's height is fixed by an assumed volume for each oxide, which the added thickness mostly repeats.", "note": "This is one small glass. Its step scatters from glass to glass by 0.6 to 1.2 V, depending on the layer, so only the mean of many is a prediction. A state's shares are as the DFT code divides it among the atoms, and another division would give other shares.", "zero_of_the_shifts": "The blank only adds HfO₂ to HfO₂, which should shift nothing, yet its vacuum step lies 0.26 ± 0.05 V from that of the stack with no layer, for an unknown cause. So the zero of these shifts is unsure by about that much, and those from the blank were mostly more negative than the measured ones.", "threshold_shift_of_all_cells_V": {"mean": -0.89, "standard_error": 0.088, "cells": 121, "mean_from_the_stack_with_no_layer": -0.623}, "r2SCAN": {"vacuum_step_hafnia_less_silica_eV": -0.396, "slab_gap_eV": 3.768, "highest_filled_state_shares": {"O": 0.95, "Si": 0.0, "Hf": 0.04, "Sr": 0.0, "Sn": 0.0}, "lowest_empty_state_shares": {"O": 0.61, "Si": 0.05, "Hf": 0.09, "Sr": 0.16, "Sn": 0.09}, "threshold_shift_V": -1.026, "largest_force_left_eV_per_angstrom": 0.332, "dopants": {"Sn": {"effective_coordination_number": 5.05, "oxygen_bond_angstrom": 2.031, "share_of_its_oxygens_on_Si": 0.09, "share_of_its_oxygens_on_Hf": 0.91}, "Sr": {"effective_coordination_number": 4.74, "oxygen_bond_angstrom": 2.48, "share_of_its_oxygens_on_Si": 0.39, "share_of_its_oxygens_on_Hf": 0.65}}, "Si_O_Si_bridges": 44, "oxygens_on_one_Si": 8, "O_O_bonds": 0}, "structure_from_the_learned_potentials": {"cell_angstrom": [10.5, 10.5, 29.0], "elements": "O O Si O O O O O O Si Si O Si Si Si O O O Si O O O Si O O O Si Si O O Si O O O Si O Si O O Si O O O O O Si O Si O Si Si O O Si Si Si O O O O O Si O O O O Si Si O O O O Hf Hf O Hf O O Hf O Hf O O Hf Hf O Hf O Hf O O O O O O Hf O O O O O Hf O Hf O O Hf Hf O O Hf O O O O O O O O O Hf O O O O Hf O O Hf Hf Hf O O Hf O Hf Hf O O O O O Hf O Sr Sr O O Sr Sn Sn O O Sr O O Sr O O Sr O O", "tags": "100001000111110101000100000111101001000111011101100111001001000100101010111212121111222121222211111122111121212122212122121122121111222222221122111111111111111111", "positions_angstrom": [[5.275, 4.564, 10.171], [2.27, 1.735, 8.383], [4.449, 5.534, 6.185], [8.019, 7.15, 5.192], [8.524, 3.012, 6.417], [0.101, 4.722, 10.559], [5.318, 6.712, 5.444], [0.569, 9.319, 8.633], [6.514, 10.289, 7.683], [2.822, 0.734, 9.574], [9.217, 8.453, 10.802], [5.933, 8.645, 9.749], [7.886, 1.952, 11.99], [0.316, 0.682, 11.5], [6.81, 8.898, 8.5], [8.296, 3.091, 10.866], [5.598, 1.404, 5.82], [8.422, 9.044, 9.252], [6.651, 0.181, 6.085], [6.735, 7.722, 7.39], [9.37, 0.597, 7.836], [1.81, 0.405, 10.748], [8.494, 4.187, 7.53], [1.124, 5.967, 8.308], [9.398, 8.479, 6.883], [2.342, 7.92, 7.161], [1.857, 1.486, 6.795], [9.777, 3.362, 10.154], [4.218, 1.277, 10.239], [10.195, 9.673, 11.118], [7.131, 4.163, 13.974], [7.057, 4.287, 8.23], [3.736, 5.457, 12.265], [2.818, 5.676, 6.091], [5.484, 4.293, 8.575], [1.062, 0.825, 13.016], [4.62, 2.615, 6.318], [8.17, 0.663, 5.648], [8.886, 5.684, 7.113], [2.534, 1.185, 13.696], [1.543, 6.569, 13.543], [2.771, 0.246, 15.029], [1.88, 10.378, 6.563], [8.152, 8.117, 11.907], [6.43, 1.148, 11.66], [0.696, 6.118, 9.926], [4.791, 5.529, 7.78], [2.709, 6.764, 12.333], [3.943, 0.784, 12.836], [1.972, 9.331, 7.796], [1.638, 6.504, 6.842], [0.141, 2.084, 10.579], [2.308, 2.683, 14.205], [5.017, 4.611, 11.786], [9.27, 1.555, 6.513], [6.573, 7.714, 5.77], [9.964, 7.188, 10.112], [0.367, 1.914, 6.236], [4.869, 4.063, 5.585], [4.672, 3.089, 12.197], [4.868, 2.918, 7.919], [9.285, 6.987, 6.231], [3.149, 9.836, 8.788], [6.306, 4.978, 12.726], [9.59, 3.572, 8.558], [6.321, 9.27, 5.298], [4.816, 1.588, 11.698], [9.541, 9.507, 8.139], [9.192, 1.067, 12.304], [3.066, 2.214, 5.998], [1.895, 6.643, 10.886], [0.346, 6.641, 5.84], [4.866, 4.269, 19.667], [10.169, 1.816, 18.372], [8.284, 5.765, 18.248], [3.093, 0.712, 22.27], [6.55, 0.362, 20.096], [8.343, 9.803, 21.792], [6.616, 6.926, 18.62], [6.592, 7.398, 23.805], [8.898, 9.581, 16.504], [10.22, 6.561, 16.25], [6.612, 3.257, 19.605], [4.856, 9.649, 19.602], [10.093, 5.959, 22.282], [3.089, 4.585, 23.755], [8.346, 3.295, 23.378], [10.175, 3.159, 19.964], [4.844, 8.546, 23.376], [2.91, 8.461, 19.429], [1.344, 7.075, 21.989], [4.842, 1.83, 21.985], [4.844, 7.078, 21.987], [3.091, 9.836, 23.738], [10.006, 8.344, 19.987], [9.988, 6.948, 18.385], [10.098, 0.467, 20.033], [1.352, 6.085, 18.366], [10.202, 0.915, 16.26], [10.478, 8.987, 15.161], [10.092, 7.398, 23.804], [3.093, 5.958, 22.282], [6.593, 8.389, 19.983], [1.36, 4.414, 19.677], [1.608, 0.452, 18.114], [0.267, 8.919, 17.753], [6.592, 5.962, 22.279], [1.185, 9.514, 19.659], [10.097, 2.145, 23.798], [5.037, 8.183, 17.982], [8.343, 8.549, 23.376], [5.03, 5.673, 18.149], [8.348, 4.554, 21.799], [1.347, 1.829, 21.98], [1.339, 9.801, 21.791], [8.209, 8.267, 17.963], [6.595, 9.841, 23.748], [8.757, 3.091, 17.891], [4.848, 9.802, 21.792], [10.098, 4.587, 23.756], [3.308, 6.838, 18.196], [3.093, 2.142, 23.805], [4.581, 0.369, 17.957], [1.41, 2.988, 18.087], [4.839, 4.551, 21.799], [4.842, 3.294, 23.38], [6.569, 5.705, 20.207], [6.594, 4.588, 23.75], [1.307, 10.049, 16.245], [8.403, 4.232, 19.63], [8.244, 9.641, 19.71], [3.208, 5.73, 20.033], [8.342, 7.078, 21.987], [10.095, 0.71, 22.272], [6.593, 2.148, 23.801], [1.343, 8.545, 23.376], [6.593, 0.712, 22.273], [3.096, 7.395, 23.808], [10.092, 9.839, 23.747], [8.344, 1.829, 21.985], [3.135, 0.409, 20.18], [3.086, 3.205, 20.089], [1.346, 3.294, 23.378], [1.343, 4.55, 21.796], [3.897, 3.929, 15.563], [8.955, 7.178, 14.058], [10.073, 5.664, 20.102], [6.218, 3.864, 15.248], [6.607, 2.088, 17.527], [1.499, 6.954, 15.52], [3.112, 1.775, 18.634], [3.612, 8.034, 12.605], [2.572, 8.409, 16.47], [4.81, 9.408, 15.921], [4.392, 3.109, 17.857], [7.358, 9.269, 15.383], [10.143, 2.691, 14.392], [7.577, 2.659, 13.411], [3.005, 5.935, 16.288], [5.71, 8.877, 11.938], [8.416, 0.356, 18.029], [8.553, 4.866, 14.203]]}, "structure_after_r2SCAN": {"cell_angstrom": [10.5, 10.5, 29.0], "elements": "O O Si O O O O O O Si Si O Si Si Si O O O Si O O O Si O O O Si Si O O Si O O O Si O Si O O Si O O O O O Si O Si O Si Si O O Si Si Si O O O O O Si O O O O Si Si O O O O Hf Hf O Hf O O Hf O Hf O O Hf Hf O Hf O Hf O O O O O O Hf O O O O O Hf O Hf O O Hf Hf O O Hf O O O O O O O O O Hf O O O O Hf O O Hf Hf Hf O O Hf O Hf Hf O O O O O Hf O Sr Sr O O Sr Sn Sn O O Sr O O Sr O O Sr O O", "tags": "100001000111110101000100000111101001000111011101100111001001000100101010111212121111222121222211111122111121212122212122121122121111222222221122111111111111111111", "positions_angstrom": [[5.275, 4.573, 10.143], [2.27, 1.735, 8.383], [4.449, 5.534, 6.185], [8.019, 7.15, 5.192], [8.524, 3.012, 6.417], [0.178, 4.698, 10.548], [5.318, 6.712, 5.444], [0.569, 9.319, 8.633], [6.514, 10.289, 7.683], [2.788, 0.731, 9.576], [9.247, 8.395, 10.753], [5.916, 8.657, 9.734], [7.851, 1.877, 11.901], [0.23, 0.645, 11.487], [6.81, 8.898, 8.5], [8.299, 3.098, 10.873], [5.598, 1.404, 5.82], [8.428, 9.008, 9.226], [6.651, 0.181, 6.085], [6.735, 7.722, 7.39], [9.37, 0.597, 7.836], [1.795, 0.426, 10.776], [8.494, 4.187, 7.53], [1.124, 5.967, 8.308], [9.398, 8.479, 6.883], [2.342, 7.92, 7.161], [1.857, 1.486, 6.795], [9.791, 3.367, 10.164], [4.162, 1.35, 10.194], [10.215, 9.61, 11.065], [7.143, 3.996, 13.805], [7.057, 4.287, 8.23], [3.788, 5.447, 12.257], [2.818, 5.676, 6.091], [5.484, 4.293, 8.575], [0.98, 0.667, 13.03], [4.62, 2.615, 6.318], [8.17, 0.663, 5.648], [8.886, 5.684, 7.113], [2.461, 1.299, 13.497], [1.394, 6.525, 13.038], [2.608, 0.553, 14.946], [1.88, 10.378, 6.563], [8.099, 8.028, 11.739], [6.406, 1.077, 11.462], [0.774, 6.091, 9.908], [4.791, 5.529, 7.78], [2.757, 6.765, 12.153], [3.922, 0.796, 12.764], [1.972, 9.331, 7.796], [1.638, 6.504, 6.842], [0.114, 2.055, 10.566], [2.226, 2.85, 13.702], [5.067, 4.617, 11.739], [9.27, 1.555, 6.513], [6.573, 7.714, 5.77], [10.047, 7.15, 10.117], [0.367, 1.914, 6.236], [4.869, 4.063, 5.585], [4.78, 3.088, 12.178], [4.868, 2.918, 7.919], [9.285, 6.987, 6.231], [3.149, 9.836, 8.788], [6.384, 5.014, 12.627], [9.59, 3.572, 8.558], [6.321, 9.27, 5.298], [4.828, 1.587, 11.628], [9.541, 9.507, 8.139], [9.113, 0.947, 12.175], [3.066, 2.214, 5.998], [2.124, 6.629, 10.629], [0.346, 6.641, 5.84], [4.468, 4.087, 18.873], [9.748, 1.624, 17.677], [7.877, 5.616, 17.476], [2.685, 0.524, 21.482], [6.168, 0.187, 19.331], [7.935, 9.616, 21.003], [6.209, 6.759, 17.83], [6.184, 7.211, 23.016], [8.518, 9.5, 15.728], [9.861, 6.309, 15.616], [6.213, 3.092, 18.8], [4.461, 9.491, 18.837], [9.685, 5.772, 21.493], [2.681, 4.398, 22.966], [7.938, 3.107, 22.589], [9.793, 2.98, 19.212], [4.436, 8.359, 22.587], [2.515, 8.321, 18.687], [0.936, 6.888, 21.2], [4.434, 1.642, 21.196], [4.436, 6.89, 21.198], [2.683, 9.648, 22.95], [9.599, 8.194, 19.208], [9.566, 6.803, 17.667], [9.685, 0.288, 19.29], [0.94, 5.999, 17.728], [9.777, 0.797, 15.55], [10.11, 8.752, 14.442], [9.684, 7.21, 23.016], [2.685, 5.771, 21.493], [6.213, 8.207, 19.19], [0.94, 4.244, 18.892], [1.173, 0.352, 17.374], [-0.132, 8.843, 16.963], [6.184, 5.774, 21.49], [0.8, 9.374, 18.885], [9.689, 1.957, 23.009], [4.622, 8.019, 17.22], [7.935, 8.362, 22.588], [4.623, 5.499, 17.337], [7.94, 4.366, 21.01], [0.939, 1.642, 21.191], [0.931, 9.613, 21.002], [7.811, 8.114, 17.116], [6.187, 9.654, 22.959], [8.41, 2.951, 17.111], [4.44, 9.614, 21.004], [9.69, 4.4, 22.967], [2.907, 6.688, 17.508], [2.685, 1.954, 23.016], [4.263, 0.229, 17.255], [0.921, 2.892, 17.173], [4.431, 4.364, 21.01], [4.434, 3.107, 22.591], [6.146, 5.528, 19.406], [6.186, 4.4, 22.961], [0.903, 10.041, 15.442], [7.993, 4.073, 18.848], [7.836, 9.47, 18.942], [2.838, 5.541, 19.266], [7.934, 6.89, 21.199], [9.687, 0.522, 21.483], [6.185, 1.96, 23.012], [0.935, 8.357, 22.587], [6.185, 0.525, 21.484], [2.688, 7.208, 23.019], [9.684, 9.652, 22.958], [7.936, 1.641, 21.196], [2.723, 0.258, 19.381], [2.64, 3.027, 19.219], [0.938, 3.106, 22.589], [0.935, 4.362, 21.008], [3.859, 4.186, 14.939], [8.306, 6.86, 13.773], [9.632, 5.476, 19.328], [6.211, 3.953, 15.074], [6.237, 1.936, 16.73], [1.026, 7.025, 14.892], [2.742, 1.6, 17.768], [3.647, 8.005, 12.624], [2.183, 8.448, 15.678], [4.388, 9.291, 15.162], [4.01, 2.959, 17.053], [6.965, 9.135, 14.578], [10.388, 3.176, 14.711], [7.309, 2.45, 13.306], [2.47, 5.877, 15.653], [5.824, 8.94, 11.943], [8.016, 0.217, 17.288], [8.634, 4.549, 13.85]]}, "run_times": ["melt and quench of 2 cells with the learned potential PET-MAD, 64 runs (162 atoms): 2,131 to 4,715 s each on 4 vCPUs (AMD EPYC, Intel Xeon).", "r²SCAN relaxation, 127 runs (162 atoms): 116 to 2,075 s each on 16 vCPUs (AMD EPYC, Intel Xeon).", "HSE06 single point, 3 runs (162 atoms): 518 to 958 s each on 16 vCPUs (AMD EPYC)."]}